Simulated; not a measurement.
{"formula": "Mg4Rh2SnSi", "space_group": "P-6m2", "property": "orbital make-up of the electronic states", "method": {"name": "r²SCAN, with Löwdin's projections of the states", "program": "our DFT code", "known_error": "In our tests on 61 crystals, our DFT code and VASP agreed within 0.05 eV on a centre and 1 point on a share nine times in ten, but another choice of orbitals often changes a share by 10 to 60% of itself, and typically moves a centre by 0.1 eV, or by 0.3 for an early metal's d and 0.7 for a metal's p."}, "notes": ["Our DFT code projects the states on free atoms' orbitals, made orthogonal by Löwdin's method, and our own script averages over energy, so counts and shares are approximate.", "A shell's centre is the mean energy of the middle 80% of its filled states, over all its element's atoms, and its marks are the means around their 10% and 90% points. Its count includes its share of the bonds, so a formally empty shell has one too.", "Energies are from the Fermi level, and states are counted down to −12 eV, or −17 for Sn 5s, Sn 5p and Si 3p. A shell may have gaps between its marks, so its centre is a mean and needn't be a level. Weight in a distant band can pull a mark far out, and the centre too.", "Densities of states are of both spins, and are converged to about 5%, except beside narrow peaks and in dips. Those at the Fermi level are averaged over about 0.1 eV, so beside a steep edge they take in its tail.", "The rest of the states lies in shells that aren't named, such as most elements' outer s, or in no orbital, as between the atoms. Most metals' empty p shells aren't projected on, so their neighbours' counts and shares take in part of that weight.", "These states are calculated without spin–orbit coupling, which would split Sn 5p."], "structure": {"cell": {"a": 4.362, "c": 8.75}, "sites": [["Mg", "2g", 0, 0, 0.3378], ["Mg", "2h", "1/3", "2/3", 0.1773], ["Rh", "1a", 0, 0, 0], ["Rh", "1d", "1/3", "2/3", 0.5], ["Sn", "1e", "2/3", "1/3", 0], ["Si", "1f", "2/3", "1/3", 0.5]], "relaxed_in": "r²SCAN", "starting_structure": "a calculated one from the Open Quantum Materials Database"}, "values": {"filled_shells": {"Rh 4d": {"electrons_per_atom": 8.7, "centre_eV": -2.56, "lower_mark_eV": -4.2, "upper_mark_eV": -1.1}, "Sn 5s": {"electrons_per_atom": 1.5, "centre_eV": -7.97, "lower_mark_eV": -9.3, "upper_mark_eV": -3.2}, "Sn 5p": {"electrons_per_atom": 3.4, "centre_eV": -3.1, "lower_mark_eV": -5.2, "upper_mark_eV": -0.5}, "Si 3p": {"electrons_per_atom": 3.5, "centre_eV": -3.07, "lower_mark_eV": -5.2, "upper_mark_eV": -0.5}}, "states_at_the_fermi_level_per_eV_per_atom": 0.25, "mean_states_per_eV_per_atom_in_ranges_from_the_fermi_level": {"−1.5 to 0 eV": 0.53, "−0.3 to 0 eV": 0.4, "0 to 0.3 eV": 0.2, "0 to 1.5 eV": 0.22}, "shares_at_the_fermi_level_percent": {"Rh 4d": 28, "Sn 5p": 20, "Si 3p": 19, "Sn 5s": 2, "the rest": 30}, "states_at_the_fermi_level_per_eV_per_atom_of_its_element": {"Rh 4d": 0.29, "Sn 5s": 0.035, "Sn 5p": 0.41, "Si 3p": 0.39}}, "ground_state": {"method": "r²SCAN", "program": "our DFT code", "energy_above_hull_meV_per_atom": 59, "magnetic_order": "none"}, "notes_on_the_results": {"notes": ["Within 1.5 eV of the Fermi level the density of states, per eV and atom and averaged over about 0.1 eV, is highest (0.62) at −1.25 eV. Within 1.5 eV of the Fermi level it is lowest (0.16) at +0.30 eV."]}, "run_times": {"this_property": ["Our DFT code, r²SCAN single point with density of states (8 atoms, 400 k-points, 2,312-point k-mesh for the density of states): 38 s on 4 vCPUs (AMD EPYC)."]}}